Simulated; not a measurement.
{"formula": "LiAcO(TeO3)", "space_group": "P2_1/m", "property": "spin–orbit splittings at the band edges", "method": {"name": "r²SCAN with spin–orbit coupling", "program": "dft", "known_error": "In our tests on 11 semiconductors with no atom heavier than tellurium, r²SCAN's split-off energies were typically 5% under the measured ones (in Carrier and Wei, arXiv:cond-mat/0403409), while its gaps are usually too narrow, and its spin splittings have had only one test against measurement (Sakano et al., arXiv:1205.3005)."}, "notes": ["The bands, and so the gap, were made self-consistent with spin–orbit coupling, with no atom moved.", "The crystal has an inversion, which with time reversal keeps every level twofold, so no band's spins are split.", "Coordinates of k are in the reciprocal axes of the conventional cell.", "The remaining notes are on the crystal's structure and ground state.", "The gap in r²SCAN is typically 20 to 30% too narrow, by our tests."], "values": {"r²SCAN_gap_without_the_coupling_eV": 3.25, "r²SCAN_gap_with_the_coupling_eV": 3.23, "valence_top_at": "near k = (0.38, 0.27, 0.14)", "conduction_bottom_at": "near k = (0.43, 0.1, −0.38)", "valence_spin_splitting_meV": 0, "valence_spin_splitting_coefficient_α_eV_Å": 0, "conduction_spin_splitting_meV": 0, "conduction_spin_splitting_coefficient_α_eV_Å": 0}, "structure": {"cell": {"a": 5.731, "b": 5.69, "c": 7.195, "beta": 112.52}, "sites": [["Li", "2e", 0.1287, 0.25, 0.221], ["Ac", "2e", 0.7402, 0.25, 0.4717], ["Te", "2e", 0.5046, 0.25, 0.862], ["O", "2e", 0.1896, 0.25, 0.5353], ["O", "2e", 0.7738, 0.25, 0.1262], ["O", "4f", 0.3557, 0.5102, 0.2463]], "relaxed_in": "r²SCAN", "starting_structure": "a calculated one from the Alexandria database"}, "ground_state": {"method": "r²SCAN", "program": "dft", "energy_above_hull_meV_per_atom": 64, "magnetic_order": "none"}, "notes_on_the_results": {"notes": ["Without the coupling, neither edge is a threefold level that lies clear of the other bands, so no split-off energy is given."]}, "run_times": {"this_property": ["r²SCAN+SOC single point with band energies (14 atoms, 48 k-points, with a search for the band edges over many further k-points): 5.9 min on 16 vCPUs (Intel Xeon)."]}}